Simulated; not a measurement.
{"formula": "LuNbO4", "space_group": "C2/c", "property": "a calculation that gave no result", "of": {"calculation": "a search for hops in a learned potential", "settings": {"ion": "O", "by": "interstitial"}}, "method": {"name": "a search for hops in a learned potential, for the crystal as relaxed in r²SCAN", "program": "UPET 0.3.1, and the DFT code"}, "notes": ["The remaining notes are on the crystal's structure and ground state.", "In a wide-gap oxide of Ti, V, Nb, Ta, Mo or W, the gap in r²SCAN is typically 0 to 15% below the measured edge of absorption, by our tests."], "structure": {"cell": {"a": 7.014, "b": 10.833, "c": 5.054, "beta": 132.17}, "sites": [["Lu", "4e", 0, 0.1282, 0.25], ["Nb", "4e", 0, 0.6097, 0.25], ["O", "8f", 0.1651, 0.2881, 0.6631], ["O", "8f", 0.2499, 0.0324, 0.793]], "relaxed_in": "r²SCAN", "starting_structure": "a calculated one from the Materials Project"}, "ground_state": {"method": "r²SCAN", "program": "dft", "energy_above_hull_meV_per_atom": 0, "magnetic_order": "none"}, "notes_on_the_results": {"notes": ["No barrier is given for interstitial O, since the search in the learned potential failed to reach the saddle of a hop that may decide the barrier, and a second search, in PET-OMat, gave no sound path either. So DFT had no sound path to calculate. The search ran in the learned potential PET-MAD, in a supercell of 72 atoms that repeats every 10.0 Å, with the crystal's lattice held. The interstitial and its saddles were then relaxed again in a cell of 288 atoms (14.8 Å), whose energies are given. The potential has no notion of charge. The interstitial can rest in several forms. Form A is at (0.27, 0.71, 0.40), with 1 Nb at 2.01 Å and 1 O at 1.46 Å. Form B, which is 0.38 eV higher, is at (0.13, 0.06, 0.77), with 1 Nb at 2.17 Å and 1 O at 1.46 Å. Form C, which is 0.48 eV higher, is a pair of O atoms 1.46 Å apart that share one O2 site. Energies are counted from the interstitial's lowest form. The interstitial's lowest hops are one from form A to form C, in which 3 atoms move together, by 2.85, 0.89 and 0.78 Å, with its saddle at 1.20 eV in the smaller cell; one from form A to form B, in which 2 atoms move together, by 2.50 and 2.40 Å, at 1.27 eV in the smaller cell; one from form B to form C, in which 3 atoms move together, by 2.54, 2.26 and 0.78 Å, at 1.28 eV in the smaller cell; one from form A to form C, in which 3 atoms move together, by 2.50, 2.02 and 0.78 Å, at 1.31 eV in the smaller cell; one from form C to form C, in which 3 atoms move together, by 2.83, 0.88 and 0.88 Å, at 1.35 eV in the smaller cell. A saddle that is given only for the smaller cell couldn't be followed into the larger. Of 40 candidate hops, 8 were followed to a saddle. As the potential relaxes them, without DFT, the hops that it followed to a saddle cross the crystal along one line in the ac plane at 1.28 eV, which fails a check and may be far off. That figure doesn't count as a value. Halfway along, and roughly relaxed by the potential in the smaller cell, 2 hops whose saddles weren't reached lie at 0.22 eV and 0.26 eV. The search broke down there, so that is no result. Their bands had their highest images at 9.92 eV and 9.85 eV when given up, which is no result either. The search was then repeated with PET-OMat as the potential. As the potential relaxes them, without DFT, the hops that it followed to a saddle cross the crystal along c at 0.73 eV, which is at best an upper limit. That figure doesn't count as a value. Halfway along, and roughly relaxed by the potential in the smaller cell, 2 hops whose saddles weren't reached lie at 0.20 eV (though its saddle is probably over 0.54) and 0.37 eV (though its saddle is probably over 0.54). The search broke down there, so that is no result. Their bands had their highest images at 10.64 eV and 12.51 eV when given up, which is no result either. Every barrier, place, length and energy here, but the perfect crystal's, comes from structures that the learned potential relaxed and DFT didn't. Fixed settings of the search for hops, unless a run says otherwise: BFGS relaxes the defect's forms to 0.015 eV/Å or for 150 steps, whichever comes first. A band starts with 5 to 9 images between its ends, and has springs of 1 eV/Å² and the improved tangent. FIRE moves it to 0.3 eV/Å or for 25 steps, and then, with its top image climbing and looser limits for the others, to 0.04 eV/Å or for 80 steps. A band that passes a resting place is split there. A top image that hasn't settled is then moved on its own, by BFGS. A hop is given up if its ends relax to other places, if over 0.12 eV/Å is left on its top image, or if an atom jumps over 2.2 Å between images. In a larger cell BFGS relaxes each form and saddle to 0.01 eV/Å or for 110 steps, with a saddle kept from moving along its band. Any band still running 120 minutes into the search is stopped, and so is any relaxation at 180 minutes. Within one search, any second potential only recalculates the energies, with no atom moved, and its figures aren't given here.", "In hindsight, the atoms don't move in step in the hops whose moves are 2.54, 2.26 and 0.78 Å; and 2.50, 2.02 and 0.78 Å; and 2.83, 0.88 and 0.88 Å, though they're said to move together. At the top of each path, at least one of them has under a third of the fastest one's pace, for the length of its move."]}, "run_times": {"this_calculation": ["The learned potential PET-MAD, relaxations and nudged elastic bands for an interstitial's hops (73 atoms, at least 8 paths, minima and saddles relaxed again with 289 atoms): 2.0 h on 16 vCPUs (Intel Xeon).", "The learned potential PET-OMat, relaxations and nudged elastic bands for an interstitial's hops (73 atoms, at least 15 paths, minima and saddles relaxed again with 289 atoms): 64 min on 16 vCPUs (AMD EPYC).", "Together these used 50 vCPU-hours."]}}